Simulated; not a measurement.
{"formula": "Sr2TaMoO6", "space_group": "P2_1/c", "property": "band gap", "method": {"name": "HSE06, without phonons or spin–orbit coupling", "program": "dft", "known_error": "In our one test on a magnet of a 4d or 5d metal HSE06's gap was about 2 eV wider than the measured one, and in 44 magnetic insulators of 3d metals it missed by 0.7 eV on average."}, "notes": ["Spin–orbit coupling, which is left out, may change this gap.", "An atomic sphere holds only a third to three quarters of a 4d or 5d ion's spin.", "Coordinates of k are in the reciprocal axes of the conventional cell.", "The remaining notes are on the crystal's structure and ground state.", "The gap in r²SCAN+U may be too narrow, but a U on Mo or W can also open a gap in a crystal that is really a metal.", "r²SCAN+U can choose the wrong magnetic order, or give one to a crystal that really has none."], "caution": "Some of these results are doubtful; see the notes after them.", "structure": {"cell": {"a": 5.705, "b": 5.709, "c": 9.873, "beta": 125.22}, "sites": [["Sr", "4e", 0.2466, 0.0238, 0.7504], ["Ta", "2a", 0, 0, 0], ["Mo", "2d", 0.5, 0, 0.5], ["O", "4e", 0.1783, 0.2262, 0.4682], ["O", "4e", 0.2426, 0.7113, 0.4698], ["O", "4e", 0.3016, 0.0113, 0.2421]], "relaxed_in": "r²SCAN+U (U = 2.7 eV on Mo)", "starting_structure": "a calculated one from the Alexandria database"}, "values": {"band_gap_eV": 1.91, "gap_type": "indirect", "valence_top_at": "zone-boundary point k = (0.5, 0.5, 0)", "conduction_bottom_at": "Γ", "least_direct_gap_eV": 2.28, "least_direct_gap_at": "zone-boundary point k = (0, 0, 0.5)", "band_gap_with_spin_orbit_eV": null, "sizes_of_the_largest_moments_within_atomic_spheres_μB": {"Mo": 1.64}}, "ground_state": {"method": "r²SCAN+U", "program": "dft", "energy_above_hull_meV_per_atom": 0, "band_gap_eV": 2.16, "band_gap_with_spin_orbit_eV": 2.14, "magnetic_order": "antiferromagnetic"}, "notes_on_the_results": {"notes": ["HSE06 can hold up moments and open a false gap in a compound of a 4d or 5d metal that is really a metal, as many ruthenates and molybdates are.", "HSE06 with spin–orbit coupling isn't set up here for magnets. The change that the coupling makes in r²SCAN+U would leave a gap of 1.88 eV, but what it does to this partly filled shell there needn't hold in HSE06.", "The remaining notes are on the crystal's structure and ground state.", "The lowest calculated mixture of competing phases rests on the fitted energy of Mo, with which that metal's compounds are usually off by 0.1 eV for each of its atoms, and seldom by over 0.3. Alloys and other metal-rich compounds of Mo are left out in r²SCAN+U, and one of them might lower the mixture."]}, "run_times": {"this_property": ["HSE06 single point with band energies (20 atoms, 36 k-points, bands at 8 k-points, spin-polarised): 52 s on 16 vCPUs (AMD EPYC).", "PBEsol+U single point (20 atoms, 12 k-points, spin-polarised): 10 s on 4 vCPUs (AMD EPYC).", "HSE06 single point (20 atoms, 36 k-points, spin-polarised): 36 s on 16 vCPUs (AMD EPYC).", "Together these used 24 vCPU-minutes."]}}